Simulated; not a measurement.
{"formula": "ZnIn2Te4", "space_group": "I-4", "property": "relaxed structure and ground state", "method": {"name": "vdW-DF-cx", "program": "VASP 6.6.1", "in_general": "The crystal is relaxed with density functional theory in VASP, a plane-wave PAW code, using vdW-DF-cx, a nonlocal van der Waals functional, with spin. DFT starts from a learned potential's guess (PET-MAD or PET-OMat) where that lies near the starting structure, and from the starting structure too where the guess goes far. A few collinear magnetic orders are tried wherever a moment survives, and the relaxation keeps the starting symmetry unless such an order lowers it. All this is at 0 K, for perfectly ordered crystals, without zero-point energy, spin–orbit coupling or a Hubbard U. VASP gives the energies, forces and stresses, and our own optimiser moves the atoms and the cell, with the stress corrected for the finite cutoff.", "caveats": ["Spin–orbit coupling, which is left out, may narrow this gap. In our tests on 257 tellurides, pooled over methods from PBE and r²SCAN to hybrids and G₀W₀, it took 0.2 eV off the gap in the median, and up to 0.6."]}, "structure": {"cell": {"a": 6.136, "c": 12.269}, "sites": [["Zn", "2a", 0, 0, 0], ["In", "2b", 0, 0, 0.5], ["In", "2c", 0, 0.5, 0.25], ["Te", "8g", 0.2076, 0.2697, 0.8654]], "relaxed_in": "vdW-DF-cx", "starting_structure": "a calculated one from the Materials Project", "before_relaxation": {"space_group": "I-4", "cell": {"a": 6.209, "c": 12.495}, "sites": [["Zn", "2a", 0, 0, 0], ["In", "2b", 0, 0, 0.5], ["In", "2c", 0, 0.5, 0.25], ["Te", "8g", 0.2169, 0.2617, 0.8691]]}}, "values": {"volume_Å3_per_atom": 32.99, "density_g_per_cm3": 5.79, "formation_energy_eV_per_atom": -0.304, "band_gap_eV": 0.84, "least_direct_gap_eV": 0.84, "magnetic_order": "none"}, "notes_on_the_results": {"notes": ["Relaxed ZnIn₂Te₄: space group I-4, 7 atoms in the primitive cell, 32.99 Å³ per atom, 5.79 g/cm³", "Neighbours: Zn has 4 Te at 2.66 Å [ZnTe₄ tetrahedron, angles 103 to 113°]. In1 has 4 Te at 2.82 Å [InTe₄ tetrahedron]. In2 has 4 Te at 2.82 Å [InTe₄ tetrahedron, angles 105 to 120°]. Te has 1 Zn at 2.66 Å and 2 In at 2.82 Å.", "Formation energy: −0.304 eV per atom, from hcp Zn (space group P6_3/mmc), tetragonal In (space group I4/mmm) and trigonal Te (space group P3_121).", "Magnetism: no moments survive from a start with parallel spins.", "Band gap (vdW-DF-cx): 0.84 eV, direct, at Γ. Spin–orbit coupling, which is left out, may narrow this gap. In our tests on 257 tellurides, pooled over methods from PBE and r²SCAN to hybrids and G₀W₀, it took 0.2 eV off the gap in the median, and up to 0.6."]}, "run_times": {"this_calculation": ["VASP, vdW-DF-cx single point, 3 runs (7 atoms): from 42 s (3×3×3 k-mesh, spin-polarised, light settings) to 63 s (5×5×5 k-mesh) on 16 vCPUs (Intel Xeon), summing to 2.6 min.", "The learned potential PET-OMat, finite-difference Hessian to precondition DFT's relaxation (7 atoms): 13 s on 4 vCPUs (AMD EPYC).", "VASP, vdW-DF-cx relaxation (7 atoms, 36 k-points, 4 steps): 2.0 min on 16 vCPUs (AMD EPYC).", "VASP, vdW-DF-cx single point with band energies (7 atoms, 5×5×5 k-mesh, bands at 123 k-points): 2.1 min on 16 vCPUs (Intel Xeon).", "Together these used 1.8 vCPU-hours."]}}